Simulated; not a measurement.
{"formula": "ScMnGe", "space_group": "P-62m", "property": "surface energy and work function", "of": {"face": "(1 0 -1 0)", "terminations": ["Ge, with Sc at 0.51 Å beneath it as cut", "Mn, with ScMnGe at 1.41 Å, Mn at 2.81 Å, Ge at 3.35 Å and Sc at 3.81 Å beneath it as cut"]}, "method": {"name": "r²SCAN on a slab", "program": "dft", "known_error": "In our r²SCAN tests on four faces of Fe and Ni, work functions were 0.25 to 1.0 eV too low, and Fe's mean surface energy matched measurement; other magnets' are untested."}, "notes": ["Those differ slightly, which adds to the error of any difference between the runs, and can by itself fail a check.", "The slab was started in the crystal's magnetic order, and no other was tried at the face.", "The surface stress is rough: in our test on one face of a metal, it went from 0.8 to 1.9 N/m with the mesh and the thickness.", "The moments are sizes, for each element's outermost atoms, however deep those lie. Each is within a sphere whose radius is about 0.4 of its atom's shortest bond, so a change in that bond at the face changes the value by that alone.", "The cut breaks 22.4 Sc–Mn (3.04 to 3.18 Å), 11.2 Mn–Ge (2.60 to 2.64 Å), 11.2 Sc–Ge (2.82 to 2.83 Å) and 7.5 Sc–Sc (3.50 to 3.53 Å) bonds per nm², for the two new faces together.", "The slab's two sides differ, so its energy and stress are their means, and any pair of numbers is in the order of the terminations.", "The slab is bare and stoichiometric. A learned potential (PET-OMat) chose its cut and starting positions, from which r²SCAN relaxed it, with its middle held. A reconstruction may have been missed, and no other thickness was tried.", "The remaining notes are on the crystal's structure and ground state.", "r²SCAN can give a metal moments that are too large, or that the real one lacks, and can choose the wrong order.", "r²SCAN's large moments on Mn made several metals' volumes over 5% too large in our tests."], "caution": "The crystal's structure or ground state is in some doubt; see the notes after the results.", "structure": {"cell": {"a": 6.725, "c": 3.966}, "sites": [["Sc", "3f", 0.4185, 0, 0], ["Mn", "3g", 0.7583, 0, 0.5], ["Ge", "1a", 0, 0, 0], ["Ge", "2d", "1/3", "2/3", 0.5]], "relaxed_in": "r²SCAN", "starting_structure": "a calculated one from the Materials Project", "slab": {"atoms": 18, "thickness_A": 11.6, "surface_cell": {"a": 3.97, "b": 6.75, "gamma": 90.0}}}, "values": {"mean_surface_energy_J_per_m2": 1.65, "work_function_eV": [4.16, 3.7], "mean_tensile_surface_stress_averaged_over_directions_N_per_m": 0.7, "outer_atoms_move_out_from_slab_middle_A": [{"Ge": -0.14}, {"Mn": -0.13}], "moment_within_spheres_of_topmost_atoms_μB": [{"Mn": 3.45}, {"Mn": 4.12}], "their_moment_within_spheres_in_the_crystal_μB": [{"Mn": 3.52}, {"Mn": 3.54}]}, "ground_state": {"method": "r²SCAN", "program": "dft", "energy_above_hull_meV_per_atom": 0, "magnetic_order": "antiferromagnetic"}, "notes_on_the_results": {"notes": ["Another cut of this face gives 1.64 J/m², as the mean of its two sides.", "The remaining notes are on the crystal's structure and ground state.", "In its magnetic order, a distortion strains the crystal by up to 0.4% and shifts atoms by up to 0.03 Å, which is averaged out in the structure that is given."]}, "run_times": {"this_property": ["The learned potential PET-OMat, first guess at the structure, which DFT may not use (18 atoms): 7 s on 4 vCPUs (Intel Xeon).", "The learned potential PET-OMat, screening and relaxations of candidate slabs, 3 runs (at most 96 atoms): from 44 s (1 face) to 2.8 min (9 faces) on 16 vCPUs, summing to 4.4 min.", "r²SCAN relaxation in a fixed cell (72 atoms, 16 k-points, spin-polarised, cell with vacuum, 6 steps): 10 min on 32 vCPUs (AMD EPYC).", "r²SCAN relaxation in a fixed cell, 3 runs (spin-polarised, cell with vacuum): from 89 s (18 atoms, 60 k-points, 5 steps) to 5.3 min (54 atoms, 24 k-points, 6 steps) on 16 vCPUs (AMD EPYC), summing to 8.4 min.", "r²SCAN single point (72 atoms, 30 k-points, spin-polarised, cell with vacuum): 43 min on 32 vCPUs (AMD EPYC).", "r²SCAN single point, 6 runs (spin-polarised): from 80 s (18 atoms, 126 k-points, cell with vacuum) to 5.0 min (54 atoms, 45 k-points, cell with vacuum) on 16 vCPUs (AMD EPYC), summing to 15 min.", "Together these used 36 vCPU-hours.", "These runs were for 4 cuts of its faces together."]}}